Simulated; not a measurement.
{"formula": "ZrNb(PO4)3", "space_group": "R3c", "property": "refractive index and optical absorption", "method": {"name": "r²SCAN by independent particles, moved to HSE06's gap, without excitons, local fields, phonons or spin–orbit coupling", "program": "dft", "known_error": "In our tests on 54 crystals with direct gaps over 1.2 eV, it missed the refractive index measured below the gap by 3% on average, while Abbe numbers were about a quarter too high, and absorption near the edge was often only half the measured."}, "notes": ["The onsets share the error of HSE06's gap. In our tests on 35 oxides of early transition metals to which it gave over 4 eV, HSE06's gap was always wider than the measured one, mostly an edge of absorption, by 1.0 eV on average.", "Coordinates of k are in the reciprocal axes of the conventional cell.", "The remaining notes are on the crystal's structure and ground state.", "In a wide-gap oxide of Ti, V, Nb, Ta, Mo or W, the gap in r²SCAN is typically 0 to 15% below the measured edge of absorption, by our tests."], "values": {"refractive_index_at_long_wavelengths": 1.73, "electronic_permittivity": 3.0, "refractive_index_at_589_nm": 1.77, "refractive_index_at_589_nm_by_polarisation": {"across c": 1.77, "along c": 1.76}, "birefringence_at_long_wavelengths": 0.013, "birefringence_at_589_nm": 0.015, "abbe_number": 28, "onset_of_direct_absorption_at_1_per_μm_eV": 4.69, "onset_above_band_gap_eV": 0.04, "onset_of_direct_absorption_at_10_per_μm_eV": 4.96, "direct_absorption_at_589_nm_per_μm": 0, "efficiency_of_an_ideal_solar_cell_0.5_μm_thick_by_direct_absorption_percent": 0.0}, "structure": {"cell": {"a": 8.811, "c": 22.519}, "sites": [["Zr", "6a", 0, 0, -0.0022], ["Nb", "6a", 0, 0, 0.2159], ["P", "18b", 0.0584, 0.3805, 0.2749], ["O", "18b", 0.0201, 0.1954, 0.5537], ["O", "18b", 0.0463, 0.2002, 0.2653], ["O", "18b", 0.1418, 0.458, 0.6182], ["O", "18b", 0.1755, 0.4663, 0.3299]], "relaxed_in": "r²SCAN", "starting_structure": "a calculated one from the Materials Project"}, "ground_state": {"method": "r²SCAN", "program": "dft", "energy_above_hull_meV_per_atom": 0, "magnetic_order": "none"}, "notes_on_the_results": {"notes": ["Every transition is moved up by 1.09 eV, which makes the least direct gap 4.65 eV, as in HSE06. That is also its band gap.", "The transition across r²SCAN's least direct gap, at the zone-boundary point k = (0, 0.5, 1), is weak: its Kane energy 2|p|²/m is 0.03 eV, as a mean over polarisations (0.01 across c and 0.08 along c). The first transition at that point whose mean Kane energy is 1 eV or more lies 0.94 eV higher.", "The polarisations' onsets lie close together: their spread, from where one reaches 1 per μm to where all do, is 0.06 eV.", "Up to 12 eV, the mean ε₂, smoothed, has peaks of 3.9 at 5.4 eV, 3.5 at 7.3 eV and 1.6 at 10.1 eV."]}, "run_times": {"this_property": ["HSE06 single point with band energies (34 atoms, 16 k-points, bands at 2 k-points): 52 s on 16 vCPUs (AMD EPYC).", "r²SCAN single point with independent-particle optics, 2 runs (34 atoms, 50 k-points): 59 s (1 k-point for the optics, 80 empty bands) and 16 min (126 empty bands) on 4 vCPUs (AMD EPYC).", "Together these used 83 vCPU-minutes."]}}